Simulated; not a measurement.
{"formula": "W3Mo5", "space_group": "Amm2", "property": "plasma frequency and Fermi velocity", "method": {"name": "r²SCAN", "program": "The DFT code and BoltzTraP2 26.3.1", "known_error": "In our tests on 28 metals, its plasma frequencies missed the measured ones by 13% in the median and were mostly too high, most of all in the magnets Fe and FeSn, at 1.7 and 2.6 times the measured."}, "notes": ["BoltzTraP2 interpolated the bands from 14383 irreducible k-points. The sums over the Fermi surface are at 300 K, without spin–orbit coupling. The plasma frequency is Drude's, unscreened. All electrons are taken to have one mean free path λ, which isn't calculated. Correlations that make electrons heavier are left out."], "values": {"plasma_frequency_eV": 6.93, "rms_fermi_velocity_1e5_m_per_s": 7.87, "resistivity_times_mean_free_path_1e-16_ohm_m2": 9.02, "lowest_plasma_frequency_eV": 6.92, "highest_plasma_frequency_eV": 6.93, "resistivity_times_mean_free_path_along_best_axis_1e-16_ohm_m2": 9.01, "resistivity_times_mean_free_path_along_worst_axis_1e-16_ohm_m2": 9.02}, "structure": {"cell": {"a": 6.313, "b": 8.932, "c": 8.933}, "sites": [["W", "2a", 0, 0, 0], ["W", "2b", 0.5, 0, 0.4992], ["W", "4c", 0.2504, 0, 0.7497], ["W", "4d", 0, 0.2494, 0.2498], ["Mo", "2a", 0, 0, 0.4995], ["Mo", "2b", 0.5, 0, 0.0001], ["Mo", "4c", 0.2503, 0, 0.2497], ["Mo", "4e", 0.5, 0.2499, 0.2498], ["Mo", "8f", 0.2503, 0.25, 0.4997]], "relaxed_in": "r²SCAN", "starting_structure": "a calculated one from the Alexandria database"}, "ground_state": {"method": "r²SCAN", "program": "dft", "energy_above_hull_meV_per_atom": 5, "magnetic_order": "none"}, "notes_on_the_results": {"notes": ["The plasma frequency is 6.93 eV along a, 6.93 along b and 6.92 along c, with a root mean square of 6.93. On their own k-mesh, these sums have 0.47 states per eV and atom at the Fermi level.", "The resistivity times λ is 9.01 × 10⁻¹⁶ Ω m² across the main axis and 9.02 along it, with a harmonic mean of 9.02."]}, "run_times": {"this_property": ["r²SCAN single point with band energies, 43 runs (16 atoms, 200 k-points): from 27 s (bands at 63 k-points) to 6.3 min (bands at 757 k-points) on 16 vCPUs (Intel Xeon), summing to 88 min.", "BoltzTraP2, band interpolation and Boltzmann transport, 5 runs (16 atoms, 13 bands): from 8 s (63 irreducible k-points) to 47 s (2,538 irreducible k-points) on 4 vCPUs (AMD EPYC), summing to 90 s.", "BoltzTraP2, band interpolation and Boltzmann transport, 2 runs (16 atoms, 13 bands): 2.4 min (6,945 irreducible k-points) and 14 min (14,383 irreducible k-points) on 32 vCPUs (Intel Xeon).", "Together these used 32 vCPU-hours."]}}